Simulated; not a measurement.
{"formula": "YAg2Zn3", "space_group": "P6/mmm", "property": "plasma frequency and Fermi velocity", "method": {"name": "r²SCAN", "program": "The DFT code and BoltzTraP2 26.3.1", "known_error": "In our tests on 28 metals, its plasma frequencies missed the measured ones by 13% in the median and were mostly too high, most of all in the magnets Fe and FeSn, at 1.7 and 2.6 times the measured."}, "notes": ["BoltzTraP2 interpolated the bands from 396 irreducible k-points. The sums over the Fermi surface are at 300 K, without spin–orbit coupling. The plasma frequency is Drude's, unscreened. All electrons are taken to have one mean free path λ, which isn't calculated. Correlations that make electrons heavier are left out."], "values": {"plasma_frequency_eV": 5.36, "rms_fermi_velocity_1e5_m_per_s": 6.74, "resistivity_times_mean_free_path_1e-16_ohm_m2": 12.7, "lowest_plasma_frequency_eV": 4.98, "highest_plasma_frequency_eV": 6.06, "resistivity_times_mean_free_path_along_best_axis_1e-16_ohm_m2": 10.9, "resistivity_times_mean_free_path_along_worst_axis_1e-16_ohm_m2": 13.9}, "structure": {"cell": {"a": 5.294, "c": 4.429}, "sites": [["Y", "1a", 0, 0, 0], ["Ag", "2c", "1/3", "2/3", 0], ["Zn", "3g", 0.5, 0, 0.5]], "relaxed_in": "r²SCAN", "starting_structure": "a calculated one from the Alexandria database"}, "ground_state": {"method": "r²SCAN", "program": "dft", "energy_above_hull_meV_per_atom": 14, "magnetic_order": "none"}, "notes_on_the_results": {"notes": ["The plasma frequency is 4.98 eV in the ab plane and 6.06 along c, with a root mean square of 5.36. On their own k-mesh, these sums have 0.43 states per eV and atom at the Fermi level.", "The resistivity times λ is 13.9 × 10⁻¹⁶ Ω m² in the ab plane and 10.9 along c, with a harmonic mean of 12.7."]}, "run_times": {"this_property": ["r²SCAN single point with band energies, 4 runs (6 atoms, 576 k-points): from 9 s (bands at 72 k-points) to 18 s (bands at 320 k-points) on 4 vCPUs (AMD EPYC), summing to 55 s.", "r²SCAN single point with band energies (6 atoms, 576 k-points, bands at 396 k-points): 6 s on 16 vCPUs (AMD EPYC).", "BoltzTraP2, band interpolation and Boltzmann transport, 3 runs (6 atoms, 5 bands): from 15 s (72 irreducible k-points) to 17 s (396 irreducible k-points) on 4 vCPUs (AMD EPYC), summing to 49 s.", "Together these used 8.5 vCPU-minutes."]}}